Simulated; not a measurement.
{"formula": "La3Ag5Al6", "space_group": "Pmmn", "property": "plasma frequency and Fermi velocity", "method": {"name": "r²SCAN", "program": "The DFT code and BoltzTraP2 26.3.1", "known_error": "In our tests on 28 metals, its plasma frequencies missed the measured ones by 13% in the median and were mostly too high, most of all in the magnets Fe and FeSn, at 1.7 and 2.6 times the measured."}, "notes": ["BoltzTraP2 interpolated the bands from 8270 irreducible k-points. The sums over the Fermi surface are at 300 K, without spin–orbit coupling. The plasma frequency is Drude's, unscreened. All electrons are taken to have one mean free path λ, which isn't calculated. Correlations that make electrons heavier are left out."], "structure": {"origin_choice": 2, "cell": {"a": 4.624, "b": 13.815, "c": 9.294}, "sites": [["La", "2a", 0.25, 0.25, 0.239], ["La", "4e", 0.25, 0.5425, 0.2499], ["Ag", "2a", 0.25, 0.25, 0.735], ["Ag", "4e", 0.25, 0.1126, 0.9665], ["Ag", "4e", 0.25, 0.597, 0.6099], ["Al", "2b", 0.25, 0.75, 0.072], ["Al", "2b", 0.25, 0.75, 0.434], ["Al", "4e", 0.25, 0.1085, 0.5316], ["Al", "4e", 0.25, 0.5951, 0.8949]], "relaxed_in": "r²SCAN", "starting_structure": "a calculated one from the Alexandria database"}, "values": {"plasma_frequency_eV": 2.67, "rms_fermi_velocity_1e5_m_per_s": 3.48, "resistivity_times_mean_free_path_1e-16_ohm_m2": 26.5, "lowest_plasma_frequency_eV": 1.75, "highest_plasma_frequency_eV": 3.34, "resistivity_times_mean_free_path_along_best_axis_1e-16_ohm_m2": 17.3, "resistivity_times_mean_free_path_along_worst_axis_1e-16_ohm_m2": 58.0}, "ground_state": {"method": "r²SCAN", "program": "dft", "energy_above_hull_meV_per_atom": 66, "magnetic_order": "none"}, "notes_on_the_results": {"notes": ["The plasma frequency is 3.34 eV along a, 2.67 along b and 1.75 along c, with a root mean square of 2.67. On their own k-mesh, these sums have 0.48 states per eV and atom at the Fermi level.", "The resistivity times λ is 17.3 × 10⁻¹⁶ Ω m² along a, 26.3 along b and 58.0 along c, with a harmonic mean of 26.5."]}, "run_times": {"this_property": ["r²SCAN single point with band energies, 26 runs (28 atoms, 72 k-points): from 24 s (bands at 36 k-points) to 6.3 min (bands at 827 k-points) on 16 vCPUs, summing to 89 min.", "BoltzTraP2, band interpolation and Boltzmann transport, 6 runs (28 atoms): from 2 s (11 bands, 36 irreducible k-points) to 50 s (13 bands, 3,017 irreducible k-points) on 4 vCPUs (Intel Xeon), summing to 71 s.", "BoltzTraP2, band interpolation and Boltzmann transport (28 atoms, 13 bands, 8,270 irreducible k-points): 3.3 min on 32 vCPUs (AMD EPYC).", "Together these used 25 vCPU-hours."]}}